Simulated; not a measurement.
{"formula": "Mg4Pd3Cu", "space_group": "R-3m", "property": "electric field gradients and quadrupole couplings", "method": {"name": "r²SCAN", "program": "our DFT code", "known_error": "In our tests on 74 crystals, 83 quadrupole couplings of various elements lay typically 10% from the measured ones, and within 25% four times in five, though small ones can be far off."}, "notes": ["The gradients are for atoms at rest. Vzz is the tensor's principal value of largest size. A coupling is the size of eQVzz/h, for the isotope's tabulated quadrupole moment Q (Stone, IAEA, INDC(NDS)-0833, 2021). A site's number counts its element's sites in the structure's order."], "caution": "Some of these results are doubtful; see the notes after them.", "structure": {"cell": {"a": 4.452, "c": 21.854}, "sites": [["Mg", "6c", 0, 0, 0.1249], ["Mg", "6c", 0, 0, 0.3748], ["Pd", "3a", 0, 0, 0], ["Pd", "6c", 0, 0, 0.2488], ["Cu", "3b", 0, 0, 0.5]], "relaxed_in": "r²SCAN", "starting_structure": "a calculated one from the Alexandria database"}, "values": {"sites": {"Mg1": {"Vzz_1e21_V_per_m2": -0.28, "asymmetry": 0.0, "isotope": "25Mg", "quadrupole_coupling_size_MHz": 1.33, "highest_NQR_line_MHz": 0.399}, "Mg2": {"Vzz_1e21_V_per_m2": 0.26, "asymmetry": 0.0, "isotope": "25Mg", "quadrupole_coupling_size_MHz": 1.25, "highest_NQR_line_MHz": 0.375}, "Pd1": {"Vzz_1e21_V_per_m2": -0.95, "asymmetry": 0.0, "isotope": "105Pd", "quadrupole_coupling_size_MHz": 15.2, "highest_NQR_line_MHz": 4.57}, "Pd2": {"Vzz_1e21_V_per_m2": null}, "Cu": {"Vzz_1e21_V_per_m2": 0.32, "asymmetry": 0.0, "Vzz_axis": "along c (towards a neighbouring Mg)", "isotope": "63Cu", "quadrupole_coupling_size_MHz": 1.69, "highest_NQR_line_MHz": 0.844}}}, "ground_state": {"method": "r²SCAN", "program": "our DFT code", "energy_above_hull_meV_per_atom": 20, "magnetic_order": "none"}, "notes_on_the_results": {"notes": ["In 10²¹ V/m², Vzz comes out as −0.21 (asymmetry 0.00) at Pd2. That isn't given as a value, since it changes much with the k-points.", "By Löwdin's projections, Cu's d orbitals hold 9.86 electrons, and dxy + dx²−y² − (dxz + dyz)/2 − dz² is 0.00, with z along the axis of Vzz. These counts move charge from anions to cations, so they compare only between sites with like neighbours, and to about 0.03 electron. A positive imbalance makes Vzz more positive, but uneven p orbitals, which aren't counted, often outweigh it.", "The gradient at Pd1 is what is left of large parts that cancel. In our repeats of gradients over 0.3 × 10²¹ V/m² that passed our other checks, our DFT code's and VASP's sizes differed by over a quarter at 3 of 36 sites of Pd and 12 of 55 of Pt.", "At Mg1, Mg2 and Pd1, a coarser mesh of k-points may change the gradient by up to a quarter, or by 0.04 × 10²¹ V/m² where it is small."]}, "run_times": {"this_property": ["Our DFT code, r²SCAN single point with electric field gradients (8 atoms, 2,916 k-points): 23 s on 16 vCPUs (AMD EPYC).", "Our DFT code, r²SCAN single point with electric field gradients (8 atoms, 1,372 k-points): 30 s on 4 vCPUs (AMD EPYC).", "Our DFT code, r²SCAN single point (8 atoms, 864 k-points): 20 s on 4 vCPUs (AMD EPYC).", "Together these used 9.5 vCPU-minutes."]}}